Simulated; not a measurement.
{"formula": "AgSb2O6", "space_group": "C2/m", "property": "Mössbauer parameters", "of": {"nucleus": "121Sb"}, "method": {"name": "r²SCAN", "program": "dft", "known_error": "In our tests its isomer shifts missed 16 measured ones by 0.5 mm/s on average, and its quadrupole couplings missed 83 measured ones of various elements, three of them Sb's, by 10% in the median."}, "notes": ["The parameters are for atoms at rest. Velocities are for the γ ray of 37.13 keV. The coupling is eQVzz, for the ground level's tabulated quadrupole moment Q of −543 mb (Stone, IAEA, INDC(NDS)-0833, 2021).", "The hyperfine field rests on the calculated magnetic order, leaves out its orbital and dipolar parts, and isn't given as a value. At Sb in Pd₂MnSb it was 15% too large (Phys. Rev. C 13, OSTI 7362589).", "The isomer shift is against InSb, from the density at the nucleus by a straight line that is fitted to the measured shifts of 16 sites. In our tests that line put InSb itself at +0.47 mm/s, and not at zero. How well it ranks similar crystals hasn't been tested.", "Spin–orbit coupling is left out, which can move the gradients at and beside Sb. In our tests it moved some heavy elements' by next to nothing, and Bi's in Bi₂Se₃ by over half.", "The gradients are those of the magnetic state, whose order, uneven filling of the orbitals or slight distortion can give a site a gradient or an asymmetry that the structure's symmetry forbids.", "Where the asymmetry is near 1, the signs and Vzz's axis say little.", "The remaining notes are on the crystal's structure and ground state.", "r²SCAN can choose the wrong magnetic order, or give one to a crystal that really has none."], "caution": "The crystal's structure or ground state is in some doubt; see the notes after the results.", "structure": {"cell": {"a": 5.233, "b": 9.238, "c": 4.783, "beta": 95.48}, "sites": [["Ag", "2a", 0, 0, 0], ["Sb", "4h", 0, 0.3312, 0.5], ["O", "4i", 0.3483, 0, 0.2752], ["O", "8j", 0.2029, 0.183, 0.7258]], "relaxed_in": "r²SCAN", "starting_structure": "a calculated one, made by putting other elements into a structure from the Materials Project or the Crystallography Open Database and relaxing it with the learned potential PET-OMat"}, "values": {"sites": {"Sb": {"isomer_shift_mm_per_s": 7.77, "quadrupole_coupling_mm_per_s": -2.9, "Vzz_1e21_V_per_m2": 6.62, "asymmetry": 0.89, "Vzz_axis": "at 67° to its shortest bond (to O)", "contact_hyperfine_field_T": null}}}, "ground_state": {"method": "r²SCAN", "program": "dft", "energy_above_hull_meV_per_atom": 31, "magnetic_order": "antiferromagnetic", "kind_of_order_is_decided_in_this_method": false}, "notes_on_the_results": {"notes": ["At Sb the calculation gives a contact hyperfine field of zero.", "By Löwdin's projections, Sb's valence shell holds 1.00 s and 1.76 p electrons, of which the p orbital along the axis of Vzz holds 0.57 electrons, and the two across it 0.59 each on average. These counts move charge from anions to cations, so they compare only between sites with like neighbours, and to about 0.03 electron. In our tests an imbalance of under 0.2 electron followed the gradient poorly. In a few test crystals an s electron was worth about −19 mm/s of shift, and a p electron +1.", "The remaining notes are on the crystal's structure and ground state.", "The crystal's relaxation began in space group P-31m with 9 atoms in the primitive cell, and didn't keep that symmetry.", "The magnetic order is undecided, since the states that were compared may fill their orbitals differently.", "Against the structure on which the magnetic orders were first compared, the lowest one's relaxation strains the crystal by up to 5.1% and shifts atoms by up to 0.11 Å.", "Without a U, the gap in r²SCAN of a compound with moments on an open d shell can be several times too narrow."]}, "run_times": {"this_property": ["r²SCAN single point with electric field gradients (18 atoms, 600 k-points, spin-polarised): 37 s on 16 vCPUs (AMD EPYC).", "r²SCAN single point (18 atoms, 600 k-points, spin-polarised): 58 s on 16 vCPUs (AMD EPYC).", "Together these used 25 vCPU-minutes."]}}